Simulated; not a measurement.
{"formula": "YbThGe2O7", "space_group": "C2", "property": "electric field gradients and quadrupole couplings", "method": {"name": "r²SCAN", "program": "dft", "known_error": "In our tests on 74 crystals, 83 quadrupole couplings of various elements lay typically 10% from the measured ones, and within 25% four times in five, though small ones can be far off."}, "notes": ["The gradients are for atoms at rest. Vzz is the tensor's principal value of largest size. A coupling is the size of eQVzz/h, for the isotope's tabulated quadrupole moment Q (Stone, IAEA, INDC(NDS)-0833, 2021). A site's number counts its element's sites in the structure's order.", "Spin–orbit coupling is left out, which can move the gradients at and beside Yb and Th. In our tests it moved some heavy elements' by next to nothing, and Bi's in Bi₂Se₃ by over half.", "We haven't compared a gradient at Th with measurement, so the known error doesn't cover it.", "The remaining notes are on the crystal's structure and ground state.", "r²SCAN binds trivalent Yb too weakly, by about 0.6 eV for each Yb atom beyond its usual error, and divalent YbCl₂ by 0.4, in our tests against measurement."], "caution": "Some of these results are doubtful; see the notes after them.", "values": {"sites": {"Yb": {"Vzz_1e21_V_per_m2": null}, "Th": {"Vzz_1e21_V_per_m2": -46.4, "asymmetry": 0.92, "isotope": "229Th", "quadrupole_coupling_size_MHz": 3492, "highest_NQR_line_MHz": 937}, "Ge": {"Vzz_1e21_V_per_m2": 6.13, "asymmetry": 0.15, "isotope": "73Ge", "quadrupole_coupling_size_MHz": 29.0, "highest_NQR_line_MHz": 4.83}, "O1": {"Vzz_1e21_V_per_m2": 12.8, "asymmetry": 0.21, "Vzz_axis": "towards a neighbouring Ge", "isotope": "17O", "quadrupole_coupling_size_MHz": 7.93, "highest_NQR_line_MHz": 2.36}, "O2": {"Vzz_1e21_V_per_m2": 9.06, "asymmetry": 0.24, "Vzz_axis": "towards a neighbouring Ge", "isotope": "17O", "quadrupole_coupling_size_MHz": 5.61, "highest_NQR_line_MHz": 1.66}, "O3": {"Vzz_1e21_V_per_m2": 8.92, "asymmetry": 0.16, "Vzz_axis": "towards a neighbouring Ge", "isotope": "17O", "quadrupole_coupling_size_MHz": 5.52, "highest_NQR_line_MHz": 1.65}, "O4": {"Vzz_1e21_V_per_m2": 8.57, "asymmetry": 0.14, "Vzz_axis": "towards a neighbouring Ge", "isotope": "17O", "quadrupole_coupling_size_MHz": 5.3, "highest_NQR_line_MHz": 1.58}}}, "structure": {"cell": {"a": 7.187, "b": 9.291, "c": 4.996, "beta": 101.58}, "sites": [["Yb", "2a", 0, 0, 0], ["Th", "2a", 0, 0.6049, 0], ["Ge", "4c", 0.2238, 0.3058, 0.4147], ["O", "2b", 0, 0.3407, 0.5], ["O", "4c", 0.1113, 0.7979, 0.2763], ["O", "4c", 0.2378, 0.15, 0.2217], ["O", "4c", 0.2458, 0.4594, 0.218]], "relaxed_in": "r²SCAN", "starting_structure": "a calculated one from the Alexandria database"}, "ground_state": {"method": "r²SCAN", "program": "dft", "energy_above_hull_meV_per_atom": 131, "magnetic_order": "none", "kind_of_order_is_decided_in_this_method": false}, "notes_on_the_results": {"notes": ["In 10²¹ V/m², Vzz comes out as −14.3 (asymmetry 0.81) at Yb. That isn't given as a value, since the f shell may be partly filled, and this calculation can't be relied on for which of its orbitals are filled.", "By Löwdin's projections, O1's p orbital along the axis of Vzz holds 1.49 electrons, and the two across it 1.81 each on average; O2's p orbital along the axis of Vzz holds 1.52 electrons, and the two across it 1.74 each on average; O3's p orbital along the axis of Vzz holds 1.53 electrons, and the two across it 1.74 each on average. These counts move charge from anions to cations, so they compare only between sites with like neighbours, and to about 0.03 electron. In our tests such counts followed large changes of a gradient, but not always those of about 10%.", "At Th and Ge, a coarser mesh of k-points may change the gradient by up to a quarter, or by 0.04 × 10²¹ V/m² where it is small.", "Where the asymmetry is near 1, Vzz's sign and axis say little.", "The remaining notes are on the crystal's structure and ground state.", "r²SCAN puts ytterbium's filled 4f states too high, which often closes a gap. In that functional the crystal's electrons nearly fill whole bands, so the real one may well be a semiconductor.", "Spin–orbit coupling takes the ground state's density of states at the Fermi level from 0.30 to 2.13 per eV per atom. So large a change may come from a sharp peak, and is then unreliable."]}, "run_times": {"this_property": ["r²SCAN single point with electric field gradients, 2 runs (11 atoms): 33 s (540 k-points) and 90 s (1,296 k-points) on 16 vCPUs (Intel Xeon).", "r²SCAN single point (11 atoms, 540 k-points): 24 s on 16 vCPUs (Intel Xeon).", "Together these used 39 vCPU-minutes."]}}